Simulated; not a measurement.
{"formula": "RbUPuO6", "space_group": "C2/m", "property": "effective masses", "method": {"name": "r²SCAN without spin–orbit coupling or phonons, as the bare bands' conductivity masses, averaged over each edge's carriers at 300 K", "program": "The DFT code and BoltzTraP2 26.3.1"}, "notes": ["A carrier's mass is the harmonic mean over directions.", "The distance to the next band is the least at one k-point, among the states within 0.1 eV of the edge.", "A density-of-states mass is that of one band with both spins which would hold as many carriers.", "The moments are held in their order, which a real crystal may have lost at 300 K. Another order, even of nearly the same energy, can halve or double a heavy mass.", "Values are capped at 50 mₑ. A heavier mass is only rough, and the interpolation's noise can make it far too light.", "In reality an actinide's 5f bands are much changed by spin–orbit coupling and by correlation, which are left out, so the figures for any edge that is made of them are only a rough guide.", "Coordinates of k are in the reciprocal axes of the conventional cell.", "The remaining notes are on the crystal's structure and ground state.", "A partly filled 5f shell has several states in r²SCAN, and a calculation can end in one that is up to 0.1 eV per atom above the lowest, with another gap and another ranking of the magnetic orders. An order of the 5f electrons can distort a crystal far more here than it really does: in our tests it strained a cubic one by 3.5%.", "r²SCAN puts the filled 5f levels of plutonium too high and the empty ones too low, so the real gap may be much wider than r²SCAN's, as it was by 1.5 to 2 eV in our tests of three dioxides.", "With spin–orbit coupling a gap in r²SCAN is usually too narrow, so it needn't be nearer the real one than the gap without.", "r²SCAN can choose the wrong magnetic order, or give one to a crystal that really has none."], "caution": "Some of these results are doubtful; see the notes after them.", "structure": {"cell": {"a": 13.687, "b": 7.767, "c": 7.972, "beta": 125.37}, "sites": [["Rb", "4i", 0.4, 0, 0.6707], ["U", "2a", 0, 0, 0], ["U", "2c", 0, 0, 0.5], ["Pu", "4e", 0.25, 0.25, 0], ["O", "4i", 0.063, 0, 0.2998], ["O", "4i", 0.3192, 0, 0.0676], ["O", "8j", 0.1204, 0.1851, 0.6743], ["O", "8j", 0.1233, 0.1946, 0.0612]], "relaxed_in": "r²SCAN", "starting_structure": "a calculated one from the Alexandria database"}, "values": {"electron_mass_mₑ": 31, "electron_masses_by_direction_mₑ": {"along b": 16, "at 4° from a": 47, "at 4° from the normal to the ab plane": "over 50"}, "electron_density_of_states_mass_mₑ": 13, "effective_density_of_conduction_states_at_300_K_per_cm3": 1.2e+21, "conduction_bottom_at": "Γ", "distance_to_the_next_conduction_band_of_its_spin_eV": 0.0, "distance_to_the_conduction_bottom_of_the_other_spin_eV": 0.32, "hole_mass_mₑ": 5.7, "hole_masses_by_direction_mₑ": {"along b": 3.5, "at 6° from a": 5.7, "at 6° from the normal to the ab plane": 14}, "hole_density_of_states_mass_mₑ": 4.9, "effective_density_of_valence_states_at_300_K_per_cm3": 2.7e+20, "valence_top_at": "zone-boundary point k = (0, 0, 0.5)", "distance_to_the_next_valence_band_of_its_spin_eV": 0.0, "distance_to_the_valence_top_of_the_other_spin_eV": 0.86}, "ground_state": {"method": "r²SCAN", "program": "dft", "energy_above_hull_meV_per_atom": 80, "magnetic_order": "ferromagnetic", "kind_of_order_is_decided_in_this_method": false}, "notes_on_the_results": {"notes": ["Electrons, whose edge lies at Γ: 15.5 mₑ along b, 46.9 at 4° from a and 87 at 4° from the normal to the ab plane, with a harmonic mean of 30.8. Their density-of-states mass, that of one band with both spins which would hold as many carriers as all their valleys do, is 12.9 mₑ. Two bands of one spin meet at the edge, to within 5 meV. The other spin's edge lies about 0.32 eV higher.", "HSE06 puts the valence top at zone-boundary point k = (1, 0, 0), so the holes' masses may differ from these.", "The gap of these bands, 1.17 eV, is well under HSE06's, 2.55, so their edges may be other states than the real ones, or have other shapes.", "The remaining notes are on the crystal's structure and ground state.", "The crystal's relaxation began in space group Imma with 18 atoms in the primitive cell, and didn't keep that symmetry.", "The ground state's moments on plutonium are the spins alone, without the orbital moments that spin–orbit coupling brings. The real moments on plutonium, and their order, may be quite different, or they may vanish."], "on_the_method": {"known_error": "We have no test on magnets or on bands as narrow as its electrons' and holes', whose masses depend strongly on the functional, and whose real carriers often hop as small polarons."}}, "run_times": {"this_property": ["r²SCAN single point with band energies, 5 runs (18 atoms, 120 k-points, spin-polarised): from 1.7 min (bands at 46 k-points) to 2.8 min (bands at 290 k-points) on 16 vCPUs, summing to 10 min.", "BoltzTraP2, band interpolation and Boltzmann transport (18 atoms, 14 bands, 559 irreducible k-points): 7 s on 4 vCPUs (AMD EPYC).", "Together these used 2.8 vCPU-hours."]}}